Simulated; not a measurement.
{"formula": "Ca8H2As4O", "space_group": "I4/mmm", "property": "Bader charges", "method": {"name": "r²SCAN, with Bader's analysis of the density", "program": "our DFT code", "known_error": "In our tests on over 100 crystals, our DFT code's and VASP's mean charges of an element differed by 0.01 e in the median, and by about 0.3 e at most, in perchlorates, where our DFT code's match a calculation with all the electrons."}, "notes": ["Sites are numbered by element in the order of the structure's list, and are given only where an element's atoms differ by 0.05 e or more.", "A Bader charge is not an oxidation state: in a salt it's usually smaller, and in an alloy it also counts how the atoms share the space.", "Our own script averages the atoms' charges, and gives any maximum of the density on a bond between two like atoms of a non-metal or metalloid to those atoms.", "The remaining notes are on the crystal's structure and ground state.", "The gap in r²SCAN is typically 20 to 30% too narrow, by our tests."], "values": {"mean_charges_e": {"Ca": 1.42, "H": -0.78, "As": -2.07, "O": -1.53}, "charges_of_unlike_sites_e": {"Ca1": 1.4, "Ca2": 1.38, "Ca3": 1.46, "Ca4": 1.45, "As1": -2.04, "As2": -2.1}, "mean_basin_volumes_Å3": {"Ca": 14.1, "H": 9.7, "As": 43.1, "O": 14.9}}, "structure": {"cell": {"a": 4.474, "c": 31.896}, "sites": [["Ca", "4c", 0, 0.5, 0], ["Ca", "4d", 0, 0.5, 0.25], ["Ca", "4e", 0, 0, 0.0842], ["Ca", "4e", 0, 0, 0.3417], ["H", "4e", 0, 0, 0.2724], ["As", "4e", 0, 0, 0.1789], ["As", "4e", 0, 0, 0.4336], ["O", "2a", 0, 0, 0]], "relaxed_in": "r²SCAN", "starting_structure": "a calculated one, made by putting other elements into a structure from the Materials Project or the Crystallography Open Database and relaxing it with the learned potential PET-OMat"}, "ground_state": {"method": "r²SCAN", "program": "our DFT code", "energy_above_hull_meV_per_atom": 16, "magnetic_order": "none"}, "run_times": {"this_property": ["Our DFT code, r²SCAN single point with Bader charges (15 atoms, 144 k-points): 30 s on 4 vCPUs (Intel Xeon)."]}}